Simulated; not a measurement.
{"guest": "Hf", "face": "CoSi(100)", "about": "Hf in place of Si, from the face inwards. That bears on whether it gathers at the face of a growing film of CoSi, or is buried in it. The face was cut from the crystal with a = 4.42 Å, with Co and Si outermost. In r²SCAN+rVV10 a thinner clean slab has a lower magnetic state, which isn't used.", "method": "Plane-wave PAW DFT in VASP 6.6.1, with its usual datasets at 450 eV. rev-vdW-DF2 made the structures, from the proposals of the learned potential PET-MAD. RPBE, BEEF-vdW and r²SCAN+rVV10 are single points on those, with all lengths scaled to each one's own lattice. The face is an ideal one, in a small cell with no other defect, and energies are electronic unless they say otherwise. The slab is Co40Si40, 9.7 Å thick with its lowest 24 atoms held, in a cell of 0.78 nm² by 23.3 Å. Its k-mesh is 3×3 for structures and 4×4 shifted for energies, which are extrapolated from a Gaussian smearing of 0.2 eV, and have a dipole correction. The slab's runs have no spin, and each state was tested for a magnet from one start in rev-vdW-DF2. Against rev-vdW-DF2's, lengths are +0.9% in RPBE, +0.3% in BEEF-vdW, -0.9% in r²SCAN+rVV10. The guest is counted from solid Hf, and the atom that it replaces from solid Si, which needn't be in equilibrium with this compound.", "search": "One Si atom was replaced in each of 4 of its planes. At each site, PET-MAD relaxed 32 starts up to 1.5 Å off the site, and DFT the lowest one or two that stayed within 2.4 Å of it and left the other atoms on theirs. Any structure in which whole planes of the film had slid was set aside, even if lower, since these values are for the unfaulted film. The guest may be lower between the atoms, on top of the face, or where a neighbour has filled the site, none of which is sought here, and nor is any barrier.", "known_errors": ["Our check against measurements, mostly quoted ones, had only lone atoms in pure metals, with no halogen and only two on a lattice site. It added the interstitials' zero-point energies. For the deepest H's energy against the enthalpy of solution in the bulk, in 14 cases (H), rev-vdW-DF2 was off by a mean 0.11 eV (24% of their mean size), and by 21% in the changes between them, which met our mark. The first figure is 42% in RPBE, 52% in BEEF-vdW and 23% in r²SCAN+rVV10. For the face's state against the deepest, beside the enthalpy of segregation, in 15 cases (C, S, Si and H), rev-vdW-DF2 was off by a mean 0.29 eV (23% of their mean size), and by 56% in the changes between them, which missed our mark. The first figure is 25% in RPBE, 25% in BEEF-vdW and 30% in r²SCAN+rVV10. Those on a lattice site were off by 0.70 eV (50%) and 0.75 eV (79%), against measurements that we had marked beforehand as weak.", "In random samples, the differences between a case's states and tops moved by a mean 0.01 eV (1% of their mean size) and at most 0.10 eV, in 174 cases, with two more k-points each way in rev-vdW-DF2. Lone atoms' formation energies then moved by a mean 0.01 eV (1% of their mean size) and at most 0.14 eV, in 171 cases. The Bader charges' grid wasn't tested.", "Our DFT code, a second code with its own datasets, differed on the energies between states and tops by a mean 0.02 eV (1% of their mean size) and at most 0.14 eV, in 122 cases, and in r²SCAN+rVV10 by a mean 0.02 eV (1% of their mean size) and at most 0.15 eV, in 122 cases. It didn't repeat the formation energies.", "On lattice sites, a larger slab moved those differences in rev-vdW-DF2 by a mean 0.11 eV (13% of their mean size) and at most 0.53 eV, in 18 cases, and the formation energies by a mean 0.09 eV (5% of their mean size) and at most 0.59 eV, in 20 cases.", "Between the atoms, a larger slab moved those differences in rev-vdW-DF2 by a mean 0.08 eV (4% of their mean size) and at most 0.37 eV, in 9 cases, and the formation energies by a mean 0.05 eV (4% of their mean size) and at most 0.20 eV, in 9 cases.", "With three times the starts, on the same potential, 1 of 119 states and 1 of 15 tops were new or over 0.05 eV lower."], "sites": [{"site_under_the_outermost_atoms_Å": 0.0, "the_guest_lies": "in the site", "formation_energy_eV": {"rev-vdW-DF2": 0.15, "RPBE": 0.23, "BEEF-vdW": 0.23, "r²SCAN+rVV10": 0.23, "range": "0.08 eV, 38% of their mean size", "signs": "agree"}, "energy_over_that_at_4.4_Å_eV": {"rev-vdW-DF2": -0.85, "RPBE": -0.86, "BEEF-vdW": -0.86, "r²SCAN+rVV10": -1.02, "range": "0.17 eV, 19% of their mean size", "signs": "agree"}, "in_rev-vdW-DF2": {"move_off_the_site_Å": 0.4, "height_over_the_clean_face's_outermost_atoms_Å": 0.39, "nearest_neighbours_Å": {"Co": [2.51, 2.51, 2.54, 2.55, 2.66], "Si": [2.76, 2.82, 2.94]}, "bader_charge_e": 1.23, "largest_move_of_a_film_atom_Å": 0.11, "it_and_its_neighbours_Å": "Hf 0.00 0.00 0.39; Co -0.93 -2.28 -0.09; Co -0.92 2.29 -0.09; Co 2.21 0.01 -0.87; Co -2.24 -0.02 -0.84; Co 0.02 -0.93 -2.11; Si 1.33 2.20 -0.63; Si 1.31 -2.28 -0.63; Si -0.83 1.29 -2.12"}}, {"site_under_the_outermost_atoms_Å": 0.6, "the_guest_lies": "in the site", "formation_energy_eV": {"rev-vdW-DF2": 0.22, "RPBE": 0.31, "BEEF-vdW": 0.3, "r²SCAN+rVV10": 0.32, "range": "0.10 eV, 35% of their mean size", "signs": "agree"}, "energy_over_that_at_4.4_Å_eV": {"rev-vdW-DF2": -0.78, "RPBE": -0.78, "BEEF-vdW": -0.8, "r²SCAN+rVV10": -0.94, "range": "0.16 eV, 19% of their mean size", "signs": "agree"}, "in_rev-vdW-DF2": {"move_off_the_site_Å": 0.26, "height_over_the_clean_face's_outermost_atoms_Å": -0.39, "nearest_neighbours_Å": {"Co": [2.39, 2.41, 2.49, 2.52, 2.62, 2.78], "Si": [2.75, 2.76, 2.92]}, "bader_charge_e": 1.33, "largest_move_of_a_film_atom_Å": 0.22, "it_and_its_neighbours_Å": "Hf 0.00 0.00 -0.39; Co -2.35 0.02 0.03; Co 2.37 0.07 0.01; Co 0.84 -2.29 -0.88; Co 0.82 2.34 -0.86; Co -1.39 1.35 -2.15; Si -1.50 -2.25 0.09; Si -1.50 2.27 0.07; Co -0.07 -0.90 -3.02; Si 2.17 -0.84 -2.14"}}, {"site_under_the_outermost_atoms_Å": 3.0, "the_guest_lies": "in the site", "formation_energy_eV": {"rev-vdW-DF2": 0.87, "RPBE": 0.96, "BEEF-vdW": 0.97, "r²SCAN+rVV10": 1.09, "range": "0.22 eV, 23% of their mean size", "signs": "agree"}, "energy_over_that_at_4.4_Å_eV": {"rev-vdW-DF2": -0.13, "RPBE": -0.13, "BEEF-vdW": -0.12, "r²SCAN+rVV10": -0.16, "range": "0.04 eV, 30% of their mean size", "signs": "agree"}, "in_rev-vdW-DF2": {"move_off_the_site_Å": 0.13, "height_over_the_clean_face's_outermost_atoms_Å": -2.85, "nearest_neighbours_Å": {"Co": [2.46, 2.48, 2.49, 2.49, 2.5, 2.53, 2.59], "Si": [2.71, 2.75, 2.81, 2.82, 2.83, 2.85]}, "bader_charge_e": 1.35, "largest_move_of_a_film_atom_Å": 0.34, "it_and_its_neighbours_Å": "Hf 0.00 0.00 -2.85; Co -2.31 0.04 -2.02; Co 2.38 0.02 -2.14; Co -0.12 1.04 -0.59; Co -0.96 2.30 -2.97; Co -0.93 -2.31 -3.03; Co 1.42 -1.39 -4.42; Co 0.04 0.90 -5.28; Si 1.42 -2.21 -2.20; Si 1.35 2.27 -2.09; Si -2.21 0.88 -4.34; Si 2.21 0.83 -4.39; Si -0.81 -1.38 -5.19; Si -0.94 -1.27 -0.48"}}, {"site_under_the_outermost_atoms_Å": 4.4, "the_guest_lies": "in the site", "formation_energy_eV": {"rev-vdW-DF2": 1.0, "RPBE": 1.09, "BEEF-vdW": 1.09, "r²SCAN+rVV10": 1.25, "range": "0.25 eV, 23% of their mean size", "signs": "agree"}, "in_rev-vdW-DF2": {"move_off_the_site_Å": 0.11, "height_over_the_clean_face's_outermost_atoms_Å": -4.31, "nearest_neighbours_Å": {"Co": [2.48, 2.48, 2.49, 2.49, 2.5, 2.5, 2.5], "Si": [2.74, 2.77, 2.77, 2.77, 2.77, 2.8]}, "bader_charge_e": 1.32, "largest_move_of_a_film_atom_Å": 0.28, "it_and_its_neighbours_Å": "Hf 0.00 0.00 -4.31; Co 1.41 1.44 -2.86; Co 0.05 -0.87 -1.98; Co -0.97 -2.29 -4.34; Co -0.92 2.32 -4.31; Co -2.30 0.00 -5.28; Co 2.31 0.02 -5.25; Co 0.00 -0.96 -6.62; Si 1.39 2.21 -5.15; Si -2.23 -0.88 -2.93; Si 2.22 -0.83 -2.88; Si -0.82 1.42 -2.08; Si 1.34 -2.26 -5.20; Si -0.89 1.34 -6.60"}}], "doubts": ["Some of these results are doubtful; see the notes after them."], "notes_on_the_results": {"doubts": ["The clean slab may be a magnet, as its test with spin gave no usable energy."]}, "run_times": ["rev-vdW-DF2 single points on a crystal at several volumes in VASP, 3 runs (2 to 8 atoms): 280 to 525 s each on 16 vCPUs (AMD EPYC, Intel Xeon).", "RPBE single points on a crystal at several volumes in VASP, 3 runs (2 to 8 atoms): 23 to 93 s each on 16 vCPUs (AMD EPYC).", "BEEF-vdW single points on a crystal at several volumes in VASP, 3 runs (2 to 8 atoms): 395 to 598 s each on 16 vCPUs (AMD EPYC).", "r²SCAN+rVV10 single points on a crystal at several volumes in VASP, 3 runs (2 to 8 atoms): 334 to 367 s each on 16 vCPUs (AMD EPYC, Intel Xeon).", "a search with the learned potential PET-MAD, 5 runs (80 atoms): 55 to 114 s each on 16 vCPUs (AMD EPYC, Intel Xeon).", "rev-vdW-DF2 relaxation of a slab in VASP, with the learned potential PET-MAD choosing the steps, 6 runs (80 atoms): 892 to 1,454 s each on 16 vCPUs (AMD EPYC, Intel Xeon).", "rev-vdW-DF2 single point on a slab in VASP, with Bader's charges by critic2, 5 runs (80 atoms): 793 to 1,060 s each on 16 vCPUs (AMD EPYC).", "RPBE, BEEF-vdW and r²SCAN+rVV10 single points on a slab in VASP, 5 runs (80 atoms): 2,099 to 4,468 s each on 16 vCPUs (AMD EPYC, Intel Xeon).", "rev-vdW-DF2 test for spin in VASP, 5 runs (80 atoms): 3,301 to 12,333 s each on 16 vCPUs (AMD EPYC, Intel Xeon)."]}